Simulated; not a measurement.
{"formula": "Ag2WSe4", "space_group": "I-42m", "property": "electric field gradients and quadrupole couplings", "method": {"name": "r²SCAN+rVV10", "program": "dft", "known_error": "In our tests on 74 crystals, 83 quadrupole couplings of various elements lay typically 10% from the measured ones, and within 25% four times in five, though small ones can be far off."}, "notes": ["The gradients are for atoms at rest. Vzz is the tensor's principal value of largest size.", "Spin–orbit coupling is left out, which can move the gradients at and beside W. In our tests it moved some heavy elements' by next to nothing, and Bi's in Bi₂Se₃ by over half.", "We haven't compared a gradient at W with measurement, so the known error doesn't cover it.", "The remaining notes are on the crystal's structure and ground state.", "r²SCAN+rVV10 puts Cu's and Ag's filled d levels too high, so such a compound's gap is typically 0.6 to 1.1 eV too narrow, and can close."], "structure": {"cell": {"a": 5.991, "c": 10.372}, "sites": [["Ag", "4c", 0, 0.5, 0], ["W", "2a", 0, 0, 0], ["Se", "8i", 0.218, 0.218, 0.1437]], "relaxed_in": "r²SCAN+rVV10", "starting_structure": "a calculated one, made by putting other elements into a structure from the Materials Project or the Crystallography Open Database and relaxing it with the learned potential PET-OMat"}, "values": {"sites": {"Ag": {"Vzz_1e21_V_per_m2": -4.71, "asymmetry": 0.13, "Vzz_axis": "at right angles to c"}, "W": {"Vzz_1e21_V_per_m2": -9.61, "asymmetry": 0.0}, "Se": {"Vzz_1e21_V_per_m2": -8.57, "asymmetry": 0.36}}}, "ground_state": {"method": "r²SCAN+rVV10", "program": "dft", "energy_above_hull_meV_per_atom": 94, "magnetic_order": "none"}, "notes_on_the_results": {"notes": ["Among the atoms of Ag, Vzz lies along 2 different directions.", "By Löwdin's projections, Ag's d orbitals hold 9.80 electrons, and dxy + dx²−y² − (dxz + dyz)/2 − dz² is +0.04, with z along the axis of Vzz. These counts move charge from anions to cations, so they compare only between sites with like neighbours, and to about 0.03 electron. A positive imbalance makes Vzz more positive, but uneven p orbitals, which aren't counted, often outweigh it."]}, "run_times": {"this_property": ["r²SCAN+rVV10 single point with electric field gradients (7 atoms, 200 k-points): 18 s on 4 vCPUs (AMD EPYC).", "r²SCAN+rVV10 single point (7 atoms, 200 k-points): 22 s on 4 vCPUs (AMD EPYC).", "Together these used 2.7 vCPU-minutes."]}}